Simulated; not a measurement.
{"formula": "C12H24Al2F12N24Zn3", "space_group": "R-3", "property": "electric field gradients and quadrupole couplings", "method": {"name": "r²SCAN+rVV10", "program": "dft", "known_error": "In our tests on 74 crystals, 83 quadrupole couplings of various elements lay typically 10% from the measured ones, and within 25% four times in five, though small ones can be far off."}, "notes": ["The gradients are for atoms at rest. Vzz is the tensor's principal value of largest size. A coupling is the size of eQVzz/h, for the isotope's tabulated quadrupole moment Q (Stone, IAEA, INDC(NDS)-0833, 2021). A site's number counts its element's sites in the structure's order.", "Our tests had no ²H, and no ¹⁴N in a molecule. Where water or a CH₃, NH₃ or NH₄ group turns, a measured coupling is an average, and can be far smaller.", "The remaining notes are on the crystal's structure and ground state.", "In a crystal of molecules, the gap in r²SCAN+rVV10 was typically 35 to 45% narrower than by G₀W₀ in our tests."], "caution": "Some of these results are doubtful; see the notes after them.", "structure": {"cell": {"a": 12.471, "c": 17.267}, "sites": [["Zn", "3a", 0, 0, 0], ["Zn", "6c", 0, 0, 0.2071], ["Al", "6c", 0, 0, 0.3685], ["C", "18f", 0.0527, 0.5053, 0.7189], ["C", "18f", 0.0622, 0.4765, 0.8421], ["N", "18f", 0.0177, 0.5539, 0.2184], ["N", "18f", 0.0306, 0.4324, 0.9146], ["N", "18f", 0.042, 0.1572, 0.1501], ["N", "18f", 0.0662, 0.164, 0.0717], ["H", "18f", 0.0152, 0.4991, 0.6618], ["H", "18f", 0.0399, 0.2325, 0.2866], ["H", "18f", 0.0558, 0.5876, 0.0688], ["H", "18f", 0.0522, 0.8315, 0.552], ["F", "18f", 0.0516, 0.1315, 0.6986], ["F", "18f", 0.0557, 0.138, 0.4237]], "relaxed_in": "r²SCAN+rVV10", "starting_structure": "a measured one from the Crystallography Open Database"}, "values": {"sites": {"Zn1": {"Vzz_1e21_V_per_m2": 0.66, "asymmetry": 0.0, "isotope": "67Zn", "quadrupole_coupling_size_MHz": 1.94, "highest_NQR_line_MHz": 0.581}, "Zn2": {"Vzz_1e21_V_per_m2": 3.71, "asymmetry": 0.0, "isotope": "67Zn", "quadrupole_coupling_size_MHz": 11.0, "highest_NQR_line_MHz": 3.29}, "Al": {"Vzz_1e21_V_per_m2": 0.051, "asymmetry": 0.0, "Vzz_axis": "along c", "isotope": "27Al", "quadrupole_coupling_size_MHz": 0.18, "highest_NQR_line_MHz": 0.054}, "C1": {"Vzz_1e21_V_per_m2": -2.4, "asymmetry": 0.2}, "C2": {"Vzz_1e21_V_per_m2": -1.48, "asymmetry": 0.77}, "N1": {"Vzz_1e21_V_per_m2": -4.88, "asymmetry": 0.72, "isotope": "14N", "quadrupole_coupling_size_MHz": 2.41, "highest_NQR_line_MHz": 2.24}, "N2": {"Vzz_1e21_V_per_m2": -8.43, "asymmetry": 0.45, "isotope": "14N", "quadrupole_coupling_size_MHz": 4.17, "highest_NQR_line_MHz": 3.59}, "N3": {"Vzz_1e21_V_per_m2": 8.03, "asymmetry": 0.18, "isotope": "14N", "quadrupole_coupling_size_MHz": 3.97, "highest_NQR_line_MHz": 3.16}, "N4": {"Vzz_1e21_V_per_m2": 7.02, "asymmetry": 0.86, "isotope": "14N", "quadrupole_coupling_size_MHz": 3.47, "highest_NQR_line_MHz": 3.35}, "H1": {"Vzz_1e21_V_per_m2": 2.86, "asymmetry": 0.08, "isotope": "2H", "quadrupole_coupling_size_MHz": 0.197, "highest_NQR_line_MHz": 0.152}, "H2": {"Vzz_1e21_V_per_m2": 3.44, "asymmetry": 0.17, "isotope": "2H", "quadrupole_coupling_size_MHz": 0.238, "highest_NQR_line_MHz": 0.188}, "H3": {"Vzz_1e21_V_per_m2": 3.22, "asymmetry": 0.17, "isotope": "2H", "quadrupole_coupling_size_MHz": 0.222, "highest_NQR_line_MHz": 0.176}, "H4": {"Vzz_1e21_V_per_m2": 2.49, "asymmetry": 0.17, "isotope": "2H", "quadrupole_coupling_size_MHz": 0.172, "highest_NQR_line_MHz": 0.137}, "F1": {"Vzz_1e21_V_per_m2": -4.52, "asymmetry": 0.6}, "F2": {"Vzz_1e21_V_per_m2": 5.5, "asymmetry": 0.69}}}, "ground_state": {"method": "r²SCAN+rVV10", "program": "dft", "energy_above_hull_meV_per_atom": 97, "magnetic_order": "none"}, "notes_on_the_results": {"notes": ["By Löwdin's projections, Al's p orbital along the axis of Vzz holds 0.38 electrons, and the two across it 0.37 each on average. These counts move charge from anions to cations, so they compare only between sites with like neighbours, and to about 0.03 electron. In our tests an imbalance of under 0.2 electron followed the gradient poorly.", "Where the asymmetry is near 1, Vzz's sign and axis say little."]}, "run_times": {"this_property": ["r²SCAN+rVV10 single point with electric field gradients (77 atoms, 54 k-points): 31 s on 16 vCPUs (Intel Xeon).", "r²SCAN+rVV10 single point (77 atoms, 54 k-points): 57 s on 16 vCPUs (Intel Xeon).", "Together these used 23 vCPU-minutes."]}}